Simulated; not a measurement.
{"step": "Ni(CH2CHCH2)(Cp)* → Ni(Cp)* + CH2CHCH2*", "covered_by": "I*, 5 in the cell, or 4.8 a nm²", "abbreviations": {"Cp": "cyclopentadienyl, C5H5"}, "face": "δ-Ni₂Si(100)", "about": "Part of a network of reactions for the thermal atomic layer deposition of Ni2Si on itself. The slab was cut from the crystal at rev-vdW-DF2's lattice (a = 5.016, b = 3.715, c = 7.040 Å), and is 6.9 Å thick, with its lowest 44% of atoms held and Ni outermost. In rev-vdW-DF2 it had the lowest surface energy, by only 1 to 3%, of 57 endings of 9 low-index faces that aren't polar, each in its smallest cell, at chemical potentials midway between those of the film's equilibria with its two neighbouring solids. In rev-vdW-DF2's tests of this slab with Cl, CO and an adatom, a finer k-mesh than the energies' moved an energy of adsorption by up to 0.007 eV (0.5%), a wider cell (where the site was the same) by 0.009 eV (0.7%), and more held layers by 0.07 eV (5.0%), where the percentages are of those energies' mean size. The film is taken to be this form of the crystal, though it may grow in another, or be amorphous.", "method": "Plane-wave PAW DFT in our DFT code. rev-vdW-DF2 made the structures and vibrations, from starts that learned potentials proposed, and r²SCAN+rVV10, optB88-vdW and RPBE are single points on those structures. optB88-vdW is close kin to rev-vdW-DF2, so their agreement shows little. RPBE has no dispersion, so it binds large fragments too weakly, to the slab and to each other. A star marks what is adsorbed. Energies are electronic, with no zero-point energy unless they say so. PET-MAD ran with D3 dispersion. The slab is Ni48Si24, with its lowest 32 atoms held, in a cell of 1.05 nm² by 25 Å, with a dipole correction. Its k-mesh is 2×2 shifted for structures and 3×3 for energies, which are extrapolated from a Gaussian smearing of 0.2 eV. Each energy had a search for lower electronic states. rev-vdW-DF2's also tested for a magnet, and the other methods have spin only where it found one. In a bond or a structure the slab's atoms are marked (s) and the layer's (l), and z is from the slab's highest atom under the layer alone. Atoms count as bonded within 1.22 times the sum of their covalent radii plus 0.1 Å, and hollows of different stacking aren't told apart. Wavenumbers are with the slab held still, so by the reduced mass the stretch of a bond to one of its atoms is too low, by up to about half where that atom is much the lighter. The layer is held still too, so the stretch of a heavy atom's bond to one of its light atoms can be several times too low. The layer's copies are spectators, and whatever the equation names is added to them. Every structure has that same count, which stay whole on the slab but are arranged anew, and its energy is taken against the layer alone, as its own search arranged it, which needn't be the lowest way. What is added can squeeze the spectators into the rest of a small cell, which can cost more than on a wide face at this coverage. Only a metal atom that is added, bare or in a complex, may bond to spectators, and not if one of its ligands is their like. Any other bond to one counts as another species, and so as another step. Whether such a layer would form, or last at a process's temperature, isn't tested here. Each reactant and product is at its lowest found, in a cell of its own with the whole layer. But Ni(CH2CHCH2)(Cp)* was sought by landing the free molecule, so a lower form may lie behind a barrier. A path may pass through such a form, and the values still count from the given one.", "the_layer_alone_in_rev-vdW-DF2": {"copies_by_their_bonds": {"I to 2 Ni": 3, "I to 1 Ni and 1 Si": 2}}, "search": "The learned potential PET-MAD began 64 scans, tried tops in 192 further arrangements of the spectators, and refined the lowest. DFT tried 3 of its lowest paths, and a lower one may exist. Moves between sites, of the spectators too, are taken to be faster than the step.", "known_errors": ["Against 15 barriers of small molecules on Ru, Rh, Ir and NiAl, derived from measurements (three are those of functionals that match molecular beams, one of them RPBE), the mean absolute error was 0.41 eV (46% of the mean size) in rev-vdW-DF2, 0.50 (55%) in r²SCAN+rVV10, 0.35 (39%) in optB88-vdW and 0.16 (18%) in RPBE. On average rev-vdW-DF2 put the 7 from the gas 0.56 eV (77%) too low, the 5 splittings on the surface 0.29 eV (31%) too low and the 3 recombinations 0.28 eV (22%) too high. In rev-vdW-DF2, 29 differences between them of over 0.2 eV (0.87 on average) were 58% off, and 86% had the right sign. So rev-vdW-DF2 missed our pass mark (0.2 eV and 25%, with differences under 50% off and 85% right in sign). RPBE met it. Trends between faces are barely tested. No measured case had a halogen, a precursor or a large ligand, or was on Mo or a silicide.", "In all 26 whole reactions that were checked against tabulated enthalpies (of metal halides, carbonyls and RuO₄), all four methods put the way from the gaseous precursor to the film too far uphill, by a mean 1.6 to 1.9 eV a molecule (47% to 57% of the mean size). Their spread doesn't show this error, and how it's shared among the steps is unknown.", "That check is of clean faces. Among spectators only two values were checked, water's binding among O on Ru and CO's barrier to burning among O on Rh (with 0.44 of a layer, against the measured 0.5), and the mean absolute error was 0.18 eV (20% of the mean size) in rev-vdW-DF2, 0.33 (37%) in r²SCAN+rVV10, 0.18 (21%) in optB88-vdW and 0.27 (30%) in RPBE. These are too few for a pass.", "A lower arrangement may exist. A fragment that is no step's reactant has seldom had such a start.", "Of 161 random states and tops on covered faces, a search twice as long from another seed found one lower by over 0.1 eV for 29 (18%), by 1.12 eV at most, and only a higher one for 25. It found one for 1 of the 2 that had none.", "In 14 random cases with no spin in the narrower cells, VASP's r²SCAN+rVV10 gave the saddles' heights over their two ends within 0.008 eV of this program's on average (1.0% of their mean size), and 0.04 eV at worst."], "outcome": "The top is a saddle that was converged on DFT's forces, with a negative curvature along its mode. DFT relaxations from its two sides gave the structures before and after it. Those could stop at 0.05 eV/Å, so either may be a shelf and no true minimum. It's the highest point of a path of several stages, not all of which DFT followed.", "top_above_the_reactants_eV": {"covered": {"rev-vdW-DF2": 1.17, "r²SCAN+rVV10": 0.98, "optB88-vdW": 1.21, "RPBE": 1.51, "range": "0.53 eV, 44% of their mean size (0.23 eV without RPBE)"}, "clean": {"rev-vdW-DF2": 0.18, "r²SCAN+rVV10": 0.22, "optB88-vdW": 0.14, "RPBE": 0.14}}, "top_above_the_free_molecule_eV": {"covered": {"rev-vdW-DF2": 0.34, "r²SCAN+rVV10": 0.0, "optB88-vdW": 0.16, "RPBE": 2.14, "range": "2.14 eV, 324% of their mean size (0.34 eV without RPBE)", "signs": "too near zero to tell"}, "clean": {"rev-vdW-DF2": -3.07, "r²SCAN+rVV10": -3.35, "optB88-vdW": -2.96, "RPBE": -1.15}}, "rates": {"about": "By transition-state theory, at kT/h over the highest in free energy of the top and the two sides, with no tunnelling, diffusion or count of equivalent paths. Where two fragments meet, a constant is per site, and is to be multiplied by both coverages. The adsorbate's atoms vibrate harmonically on a rigid slab, with imaginary modes and those under 50 cm⁻¹ raised to that, which understates the entropy of what is loosely bound. They leave out the layer's own vibrations and the entropy of its arrangements. The products apart have no energy here, so no rise to them is counted.", "°C": [200, 300, 400], "forward": {"rev-vdW-DF2_zero_point_change_to_the_top_eV": -0.06, "rev-vdW-DF2_prefactor_over_the_top_at_300_°C_per_s": "8.2e+11", "log10_rate_constant_per_s": {"rev-vdW-DF2": [0.0, 2.1, 3.6], "r²SCAN+rVV10": [2.1, 3.8, 5.0], "optB88-vdW": [-0.4, 1.8, 3.3], "RPBE": [-3.5, -0.8, 1.1], "range": [5.6, 4.6, 3.9], "range_without_RPBE": [2.5, 2.0, 1.7]}}, "from_the_gas": {"about": "Of an ideal gas that is trapped at every collision, and then either leaves or takes this step, on 15 sites a nm². It assumes a free way to where the path begins, which may be a ready hole in the layer, so the real chance may be orders of magnitude lower.", "collisions_per_site_and_s_at_10_Pa": [6300.0, 5700.0, 5300.0], "log10_chance_per_collision_if_the_way_in_is_free": {"rev-vdW-DF2": [-9.4, -8.7, -8.1], "r²SCAN+rVV10": [-5.8, -5.7, -5.6], "optB88-vdW": [-7.5, -7.1, -6.8], "RPBE": [-28.6, -24.5, -21.6], "range": [22.8, 18.8, 16.0], "range_without_RPBE": [3.6, 3.0, 2.5]}}}, "in_rev-vdW-DF2": {"apart": {"Ni(CH2CHCH2)(Cp)*": "C to 1 Ni"}, "along_the_path": {"before": {"eV_against_the_top_on_the_structures_mesh": -0.63, "parting_Ni1–C2_Å": 1.97, "bonded": "C to 1 Ni; C to 1 Ni and 1 Si; Ni to a spectator's I"}, "top": {"eV_against_the_top_on_the_structures_mesh": 0.0, "parting_Ni1–C2_Å": 2.5, "bonded": "C to 1 Ni (×2); C to 1 Si; Ni to a spectator's I"}, "after": {"eV_against_the_top_on_the_structures_mesh": -0.54, "parting_Ni1–C2_Å": 3.95, "bonded": "Ni to 1 Ni and 1 Si; C to 1 Ni (×2); C to 1 Ni and 1 Si; Ni to a spectator's I"}}, "at_the_top": {"bonds_to_the_slab_Å": {"C2–Ni(s)": [2.13], "C5–Ni(s)": [2.05], "C7–Si(s)": [2.0]}, "own_bonds_Å": {"C2–C5": 1.39, "C5–C7": 1.48, "Ni1–C10": 2.09, "Ni1–C12": 2.13, "C10–C12": 1.45, "Ni1–C14": 2.16, "C12–C14": 1.41, "Ni1–C16": 2.12, "C14–C16": 1.44, "Ni1–C18": 2.14, "C10–C18": 1.42, "C16–C18": 1.43}, "bader_charge_e": -0.23, "bader_charges_e": {"Ni1": 0.52, "C2": -0.19, "C5": -0.1, "C7": -0.52, "C10": -0.11, "C12": -0.09, "C14": -0.09, "C16": -0.11, "C18": -0.09}, "work_function_eV": {"the_layer_alone": 5.03, "with_it": 4.51}, "moment_of_the_cell_μB": 0.9, "wavenumbers_cm-1": "31i 58 71 73 101 124 145 164 183 226 270 287 325 386 433 485 528 539 684 751 763 775 790 795 829 842 878 882 904 965 969 987 1010 1029 1031 1035 1107 1159 1180 1246 1304 1311 1319 1369 1388 1430 1453 2613 2940 3012 3021 3122 3131 3133 3143 3149 3156", "to_the_nearest_spectators_Å": ["Ni1–I(l) 2.54", "H8–I(l) 2.80", "H6–I(l) 2.84"], "structure_Å": "Ni1 0.00 0.00 2.91; C2 2.25 -0.41 1.90; H3 1.24 -0.12 1.50; H4 2.83 0.39 2.36; C5 2.69 -1.72 1.82; H6 3.66 -2.00 2.25; C7 1.78 -2.79 1.35; H8 0.77 -2.69 1.77; H9 2.18 -3.80 1.52; C10 -1.25 0.62 4.46; H11 -2.33 0.75 4.35; C12 -0.59 -0.61 4.87; H13 -1.08 -1.55 5.09; C14 0.80 -0.36 4.88; H15 1.58 -1.08 5.11; C16 1.00 1.01 4.48; H17 1.97 1.50 4.40; C18 -0.27 1.62 4.27; H19 -0.45 2.65 3.98; Ni(s) 3.09 -0.86 0.00; Si(s) 1.54 -2.64 -0.63; I(l) -1.92 -1.27 1.85; I(l) -0.81 -4.99 1.91; I(l) 5.41 -4.23 2.34"}}, "notes": ["Ni(CH2CHCH2)(Cp)* is bound differently on the clean face (Ni to 3 Ni and 2 Si; C to 2 Ni; C to 1 Ni (×5)), so the two faces' values are of unlike states.", "On the clean face, the saddle's mode hardly changes the reacting Ni–C distance, so it's mainly another motion, such as a turn, a slide or an approach to the slab.", "In RPBE the reactant lies above the free molecule at this structure, so barriers and rates from that state mean little there."], "doubts": ["Some of these results are doubtful; see the notes after them."], "notes_on_the_results": {"doubts": ["Ni(CH2CHCH2)(Cp)* on the clean face has a ring that lies on the slab, and holds its Ni by only one carbon, so it's well on the way to splitting."]}, "run_times": ["a search for a fragment's layers with the learned potential PET-MAD (82 atoms): 1,012 s on 16 vCPUs (AMD EPYC).", "anneals by molecular dynamics, and relaxations with a learned potential, and not DFT (77 atoms): 121 s on one shared H100.", "relaxations with a learned potential, and not DFT (77 atoms): 2 s on one shared H100.", "rev-vdW-DF2 relaxation of a slab in our DFT code, 4 runs (77 atoms): 70 to 91 s each on 16 vCPUs (AMD EPYC).", "rev-vdW-DF2 single point on a slab in our DFT code, with a search for lower electronic states, 4 runs (77 to 96 atoms): 33 to 537 s each on 16 vCPUs (AMD EPYC, Intel Xeon).", "a search for a fragment's poses with the learned potential PET-MAD (91 atoms): 1,487 s on 16 vCPUs (AMD EPYC).", "a search for a step's saddles with the learned potential PET-MAD, 2 runs (91 to 96 atoms): 1,648 to 5,925 s each on 16 vCPUs (AMD EPYC).", "a search for a fragment's poses among spectators with the learned potential PET-MAD (96 atoms): 1,381 s on 16 vCPUs (Intel Xeon).", "rev-vdW-DF2 search for a saddle and its ends in our DFT code, with the learned potential PET-MAD choosing the steps (96 atoms): 1,680 s on 16 vCPUs (AMD EPYC).", "r²SCAN+rVV10 single point on a slab in our DFT code, with a search for lower electronic states, 2 runs (77 to 96 atoms): 502 to 2,222 s each on 16 vCPUs (Intel Xeon).", "optB88-vdW single point on a slab in our DFT code, with a search for lower electronic states, 2 runs (77 to 96 atoms): 53 to 231 s each on 16 vCPUs (AMD EPYC, Intel Xeon).", "RPBE single point on a slab in our DFT code, with a search for lower electronic states, 2 runs (77 to 96 atoms): 92 to 863 s each on 16 vCPUs (Intel Xeon).", "rev-vdW-DF2 force constants of an adsorbate by finite differences in our DFT code, 4 runs (96 atoms): 630 to 1,224 s each on 16 vCPUs (AMD EPYC, Intel Xeon)."]}